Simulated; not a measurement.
{"material": "amorphous B₃₇Si₃₂Y₃₁ oxynitride with 50% N", "nominal_atomic_percent": {"B": 15.89, "N": 28.52, "O": 28.52, "Si": 13.75, "Y": 13.32}, "how_its_cells_were_made": "The learned potential PET-MAD-S 1.6 cooled 6 melts of about 100 atoms (starting temperature 3900 to 4500 K) at 110 to 120 K/ps, with its pressure corrected to DFT's, to 45% of their starting temperature, and then to 300 K in a few ps. VASP, in r²SCAN+rVV10 without spin, then relaxed each glass's atoms and volume at 0 K. Springs kept the hot anions from pairing. So fast a quench leaves more disorder than a real glass has, and the composition may really crystallise or unmix.", "caution": "Some of these results are doubtful; see the notes after them.", "cell": "Number 6 of 6. One cell's values scatter about the glass's.", "atoms_in_the_cell": {"B": 16, "N": 29, "O": 28, "Si": 14, "Y": 13}, "structure": {"method": "A learned potential's quench, last relaxed in r²SCAN+rVV10 by our DFT code.", "cubic_cell_side_angstrom": 10.767, "positions_angstrom": {"B": [[9.24, 2.67, 6.33], [6.16, 6.24, 6.86], [8.63, 0.3, 6.68], [0.47, 3.31, 0.22], [3.39, 3.98, 5.57], [3.74, 3.08, 0.46], [8.27, 1.95, 3.04], [0.02, 0.95, 5.85], [1.42, 9.58, 9.92], [2.04, 1.12, 4.37], [3.63, 6.24, 8.88], [2.82, 8.72, 1.79], [4.2, 1.68, 5.74], [1.93, 6.73, 2.54], [0.49, 3.17, 4.74], [3.15, 7.01, 4.41]], "N": [[4.63, 6.0, 9.69], [5.6, 1.24, 5.83], [2.73, 9.39, 9.41], [4.32, 7.03, 5.03], [7.66, 2.98, 3.62], [8.61, 3.86, 6.7], [3.85, 2.91, 6.39], [0.95, 0.27, 5.01], [10.67, 4.38, 4.2], [10.61, 2.4, 5.91], [0.92, 2.83, 9.83], [8.84, 0.93, 2.38], [6.6, 5.27, 0.6], [1.91, 6.89, 3.98], [5.13, 0.38, 10.43], [3.95, 4.21, 1.3], [10.58, 3.6, 1.32], [7.48, 10.34, 7.1], [8.84, 10.17, 0.01], [6.16, 5.15, 6.06], [4.67, 3.22, 10.03], [4.93, 10.18, 8.01], [2.94, 1.85, 0.72], [10.03, 10.72, 6.62], [3.9, 9.79, 1.73], [2.79, 1.28, 8.71], [6.21, 7.36, 7.52], [9.14, 8.99, 2.35], [10.2, 8.41, 5.05]], "O": [[1.58, 8.66, 6.48], [6.83, 1.86, 8.97], [9.28, 6.34, 6.72], [6.61, 10.12, 1.81], [5.3, 9.41, 5.6], [2.33, 4.71, 6.0], [0.3, 8.72, 9.89], [8.32, 1.62, 6.37], [6.21, 5.57, 3.44], [4.75, 1.42, 2.68], [6.77, 2.42, 0.76], [1.09, 0.1, 10.6], [8.8, 7.34, 0.15], [1.62, 2.54, 4.29], [6.01, 8.59, 10.68], [4.18, 4.34, 4.42], [8.57, 8.48, 8.76], [0.24, 4.81, 7.72], [8.08, 7.25, 4.19], [8.55, 5.04, 9.1], [9.09, 5.37, 2.34], [0.98, 5.94, 1.96], [2.83, 6.55, 7.95], [7.82, 9.75, 4.55], [1.54, 9.07, 1.88], [3.35, 0.9, 4.99], [3.03, 7.34, 1.86], [2.15, 0.67, 2.95]], "Si": [[5.19, 5.63, 4.7], [3.44, 0.78, 1.96], [9.4, 5.0, 7.69], [5.83, 10.55, 6.67], [8.29, 10.27, 1.61], [1.93, 1.48, 10.13], [10.67, 4.83, 2.52], [0.41, 9.56, 5.78], [5.01, 4.81, 0.07], [5.32, 9.81, 0.74], [5.82, 1.99, 10.26], [9.45, 8.66, 10.17], [8.93, 8.7, 3.98], [3.78, 10.72, 9.11]], "Y": [[8.35, 4.98, 4.61], [8.15, 8.25, 6.53], [6.98, 6.8, 9.61], [5.62, 3.49, 2.63], [7.13, 10.3, 9.26], [6.4, 2.95, 7.05], [8.37, 3.94, 0.38], [0.8, 6.4, 6.01], [0.24, 10.64, 2.02], [3.75, 8.46, 7.08], [7.64, 6.95, 2.0], [1.82, 3.14, 7.62], [5.83, 10.63, 3.92]]}}, "density": {"method": "The volume that VASP's r²SCAN+rVV10 gave after the learned potential's quench.", "known_error": "It was 4% from the measured density (root mean square) in 45 oxide glasses and dense films.", "g_per_cm3": 3.43}, "thermal_conductivity": {"method": "Calculated by the harmonic theory of Allen and Feldman, in r²SCAN+rVV10 without spin, by our plane-wave PAW DFT code. That relaxed the cell's atoms again at its volume, to 0.003 eV/Å, and found its force constants by perturbation theory, at 500 eV and Γ. They were interpolated to 4×4×4 wavevectors, with the long-ranged forces of the Born charges. A mode's diffusivity sums its couplings to the others by the heat flux, and we gave that sum's delta function a Gaussian's standard deviation of 1.6 meV, which is four spacings of the lower half of the modes. The modes have Bose–Einstein statistics, and the structure is frozen at every temperature. Anharmonicity, the long free paths of sound waves, any electrons' heat and a film's interfaces are left out.", "known_error": "It usually reads low, and it failed its check on films. For about 55 bulk oxide glasses at room temperature, it gave a median 0.8 of the measured value, and 0.65 to 1.1 for eight in ten. About a quarter of those were measured as diffusivities, which we multiplied by our own heat capacities. For 19 oxide and nitride films the median was 0.8 too, but that range was 0.5 to 1.6, and it predicted the changes between one laboratory's films no better than assuming none. In–Zn and In–Ga–Zn oxides read 0.45 to 0.75, and no oxide of Hf or Zr could be checked. Other temperatures are nearly unchecked, and the cold values can be much lower still, as Si₃N₄'s was at 100 K.", "at_300_k_w_per_m_k": 0.681, "along_x_y_and_z_at_300_k_w_per_m_k": [0.716, 0.694, 0.633], "by_temperature_w_per_m_k": {"100 K": 0.353, "150 K": 0.479, "200 K": 0.567, "250 K": 0.632, "300 K": 0.681, "400 K": 0.749, "500 K": 0.791, "600 K": 0.818}}, "dielectric_response": {"method": "Perturbation theory in r²SCAN+rVV10 by our DFT code, on a shifted 2×2×2 mesh, with the ions' part from the harmonic modes at Γ. One soft mode can dominate that part in a cell.", "known_error": "These weren't themselves checked against measurements. In 356 oxide cells both constants were a median 2% above those of a method in VASP, whose static constant erred by about 25% against measured oxides. That one was 1.6 to 1.8 times too high for five of nine films with much La or Zr, and only 0.4 to 0.6 of the four highest measured constants, those of Nb₂O₅, SrTa₂O₆, LaLuO₃ and a bismuth borate.", "electronic_dielectric_constant": 3.6, "static_dielectric_constant": 10.5, "mean_born_charges_e": {"B": 1.97, "N": -2.28, "O": -2.05, "Si": 3.13, "Y": 3.7}}, "notes_on_the_results": {"caution": ["In this cell, as last relaxed in r²SCAN+rVV10 by our DFT code, boron has only two neighbours within 2 Å at 5 of 16 sites. The learned potential's fast quench often leaves such atoms, which a real glass needn't have. In r²SCAN+rVV10, cells with them typically have a harmonic mode at 1,800 to 2,100 cm⁻¹, which cells without them lack."]}, "run_times": ["r²SCAN+rVV10 relaxation, perturbation theory with a field and Allen–Feldman sums in our DFT code (100 atoms): 404 s on 16 vCPUs (AMD EPYC)."]}